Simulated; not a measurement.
{"formula": "AgMgInF6", "space_group": "P4_2nm", "property": "point defect", "of": {"defect": "Sn on In's site"}, "method": {"name": "r²SCAN supercell at one k-point, searched from several starting structures in PBEsol, corrected for its size, and set against HSE06's band edges", "program": "VASP 6.6.1, with our DFT code for the band edges and the permittivity, and pydefect 0.10.1 for the correction"}, "notes": ["Charges from +1 to −1 were calculated, in a supercell of 72 atoms whose images lie 10.1 Å apart. There, at one mean-value k-point, away from Γ, VASP relaxed eleven defect structures with PBEsol, and then, with r²SCAN, the best at each charge that the defect held. A relaxation stops, often at its first step in the second functional, once it is predicted to gain under 4 meV more in the first or 8 meV in the second, and that gain is counted. One that runs out of steps may have up to 50 meV left. The size correction (after Kumagai and Oba) uses a static permittivity of 5.4 to 6.4 by axis.", "F₂ is taken as no richer than at 1000 K and 1 bar, and all else is at 0 K.", "The remaining notes are on the crystal's structure and ground state.", "r²SCAN puts Cu's and Ag's filled d levels too high, so such a compound's gap is typically 1 to 2 eV too narrow, and can close."], "caution": "Some of these results are doubtful; see the notes after them.", "values": {"host_band_gap_eV": 3.61, "stable_charges": [-1], "further_charges_may_be_stable": true, "transition_levels": [], "formation_energy_with_fermi_level_at_valence_band_top_eV": {"-1": 4.46}, "formation_energy_with_fermi_level_in_mid_gap_eV": null, "growth_for_these_energies": {"favours_the_defect": "most", "chemical_potentials_from_elements_at_0_K_eV": {"Sn": -4.62, "In": -4.29}, "in_equilibrium_with": ["the phases into which the crystal would decompose, in its place", "solid MgF₂ from the Materials Project", "solid Ag₂InF₅ from Alexandria", "solid Ag₂F from the Materials Project", "solid MgSnF₆ from the Materials Project"]}}, "structure": {"cell": {"a": 5.036, "c": 9.84}, "sites": [["Ag", "2a", 0, 0, 0], ["Mg", "2a", 0, 0, 0.3309], ["In", "2a", 0, 0, 0.6697], ["F", "4c", 0.1721, 0.1721, 0.4954], ["F", "4c", 0.2102, 0.2102, 0.1954], ["F", "4c", 0.2222, 0.2222, 0.8083]], "relaxed_in": "r²SCAN", "starting_structure": "a calculated one from the Alexandria database"}, "ground_state": {"method": "r²SCAN", "program": "our DFT code", "energy_above_hull_meV_per_atom": 39, "magnetic_order": "none"}, "notes_on_the_results": {"notes": ["Aligned by the mean electrostatic potential, HSE06's valence-band top lies 1.09 eV below r²SCAN's, and its conduction-band bottom 0.49 eV above r²SCAN's, whose gap is 2.03 eV with the supercell's settings. Unless it is said below, a deep level stays put while those edges move, so its depth changes by that edge's shift.", "At a charge of +1, it has 6 F at 2.00 Å, where In had 6 F at 2.08 to 2.11 Å. At a charge of −1, it has 6 F at 2.24 to 2.65 Å, where In had 6 F at 2.08 to 2.11 Å, and lies 0.3 Å off the site, and one F atom has moved 0.9 Å away from the defect's site.", "These energies put the crystal 39 meV per atom above its competing phases of other formulas, so it is taken as level with them, which narrows the chemical potentials' range or fixes them.", "The following capture's numbers are only for information, and aren't settled, since the energy of one of its two charges isn't. At a charge of −1 the defect can capture a hole from the valence-band top, which frees 2.34 eV. The atoms then move, by 10.4 amu^½ Å in mass-weighted distance, and give 1.41 eV to phonons, so the emission peaks at 0.92 eV. Of that relaxation, 0.42 eV is the correction for the cell's size, mostly for the ions' polarisation beyond it. The motion and its forces are only those within the cell. By the forces that set off that motion, the phonons' mean energy is 21 meV, and so the Huang–Rhys factor is 66. That makes the band 0.41 eV wide at half its height in the cold, and 0.65 eV at 300 K. The two states' parabolas cross 0.15 eV up, which is the classical barrier to capture without light. Any error in HSE06's gap passes into these energies. This capture is at the level (0/−1), 2.34 eV above the valence-band top and 1.27 eV below the conduction-band bottom. That isn't among the levels above, since the state at a charge of 0 misses being stable by 0.13 eV where it comes nearest. In that state, with one unpaired electron and 46% of the atoms' spin on one Sn, it has 6 F at 2.12 to 2.16 Å, where In had 6 F at 2.08 to 2.11 Å.", "At a charge of +1, but for the move of the valence-band top to HSE06's, holes are bound hardly more deeply than in the perfect crystal, if at all, and may lie on the host. So that charge isn't counted. Whether a charge more positive than −1 is stable isn't known, since that turns on an energy that this method can't give.", "These numbers aren't settled, and are only for information. With the Fermi level at the valence-band top, the formation energy came out at −0.48 eV at a charge of +1 and 2.13 eV at 0. Counted from the valence-band top, the runs put the level (+1/−1) at 2.47 eV. In mid-gap the formation energy came out at 1.33 eV.", "Only the nearest neighbours are listed, so longer bonds may be left out. HSE06 often makes so wide a gap too narrow, by a few tenths of an eV or, in the widest, by over 2 eV, so levels may lie further from one edge or both than is given, and one just inside the true gap may be missed. The edges' error also passes into the formation energies of charged states, and of those with a shallow or localised carrier."], "on_the_method": {"known_error": "Twenty donors' levels were 0.15 eV from measured ones on average, but the seven deeper than 0.1 eV were 0.4 off and the worst 1.4; formation energies were 0.5 eV off for Schottky and Frenkel pairs, nearly all in halides, and a like calculation of neutral oxygen vacancies was 0.8 eV off."}}, "run_times": {"this_property": ["Our DFT code, r²SCAN single point (18 atoms, 75 k-points): 11 s on 4 vCPUs (AMD EPYC).", "Our DFT code, HSE06 single point with band energies (18 atoms, 75 k-points, bands at 1 k-point): 77 s on 16 vCPUs (AMD EPYC).", "Our DFT code, r²SCAN single point with band energies (18 atoms, 64 k-points, bands at 4 k-points): 13 s on 4 vCPUs (AMD EPYC).", "Our DFT code, r²SCAN DFPT Γ-point phonons, permittivity and Born charges with their ground state (18 atoms, 64 k-points, further k-points of its own for the field's response): 54 s on 16 vCPUs (AMD EPYC).", "pydefect, finite-size charge corrections, 11 runs: 2 to 3 s each on 4 vCPUs (AMD EPYC), summing to 27 s.", "Its runs, timed or not, include those on the perfect crystal, and any on an element, but not those behind its hull of competing phases."]}}